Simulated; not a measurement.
{"formula": "La2ScPt2", "space_group": "P4/mbm", "property": "magnetic ground state among collinear orders", "method": {"name": "r²SCAN", "program": "dft", "known_error": "On metals with no moment on V to Ni or in an f shell in our tests, it told rightly whether a magnet has a net moment or is an antiferromagnet in 4 of 7, gave moments to 7 of 18 that have no magnetic order, and made weak magnets' moments several times too large. Its competing phases and elements may have used any of our builds. Put on one zero, their energies agreed within 0.13 meV per atom in nine of ten, but about one magnetic run in fifty ended in another state."}, "notes": ["The moments are spins alone, and a site's is that within a sphere whose radius is about 0.4 of its atom's shortest bond.", "The values with spin–orbit coupling rest on a further run, with no atom moved and the spins started along c. All the others leave it out.", "The polarisation is averaged over about 0.1 eV."], "caution": "Some of these results are doubtful; see the notes after them.", "values": {"magnetic_order": "ferromagnetic", "kind_of_order_is_decided_in_this_method": false, "net_moment_μB_per_formula_unit": 0.27, "magnetisation_T": 0.025, "site_moments_μB": {"Sc": 0.1}, "spin_polarisation_at_fermi_level_percent": 2, "with_spin_orbit": {"net_spin_moment_μB_per_formula_unit": 0.0}, "without_it_on_the_same_k_points": {"net_spin_moment_μB_per_formula_unit": 0.42}, "list_of_orders": [{"order": "parallel spins", "energy_meV_per_magnetic_atom": 0}, {"order": "no moments", "energy_meV_per_magnetic_atom": 1.6}]}, "structure": {"cell": {"a": 7.707, "c": 4.196}, "sites": [["La", "4g", 0.168, 0.668, 0], ["Sc", "2b", 0, 0, 0.5], ["Pt", "4h", 0.3595, 0.8595, 0.5]], "relaxed_in": "r²SCAN", "starting_structure": "a calculated one from the Alexandria database"}, "ground_state": {"method": "r²SCAN", "program": "dft", "energy_above_hull_meV_per_atom": 84}, "notes_on_the_results": {"notes": ["By their coarse meshes of k-points, the list's energies can be several meV off.", "The magnetic order is undecided, since the lowest states are too close to rank with confidence. The values are for one of them. DFT often gives a metal weak moments that the real one lacks, so this one's may not be real.", "This is the lowest state found from eight collinear starts. The list's distances and energies, per Sc, are from rougher runs with fewer k-points, on the structure relaxed from parallel spins. With the full k-points, and relaxed only where that promised a gain, the best other state lies 1.5 meV per Sc higher.", "Its states at the Fermi level have no value with spin–orbit coupling, since the ground state and the further runs with it and without it don't all have the same net moment, which may or may not be the coupling's doing.", "The moments vanish in a run with spin–orbit coupling, so the magnetic order that is given may exist only without it."]}}